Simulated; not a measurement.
{"material": "GaN with Dy on 4.17% of the cation sites, stress-free", "series": ["GaN with 2 X on cation sites, in a cell of 48 formula units, stress-free: the element X changes", "GaN with n Dy on cation sites, in a cell of 48 formula units, stress-free: the number n changes"], "method": "Plane-wave PAW DFT in our DFT code, with static nuclei, in a neutral periodic cell of 48 formula units, Ga46Dy2N48. Structures were searched with the learned potential PET-MAD, which also proposed the steps, and relaxed on r²SCAN+rVV10's forces at the k-point (¼, ¼, ¼). Values in r²SCAN, PBEsol and LDA are each relaxed again in that functional, on its own lattice, and HSE06's are single points on the r²SCAN+rVV10 structures. Energies, gaps and charges are taken on four k-points that include Γ, after a search for lower electronic states, which also tries spin in the main method, and in the others if the gap is narrow. A gap is between the last filled and the first empty level there, a defect's included. The smooth cutoff is centred at 570 eV, or 510 eV in HSE06. The cell's size and c/a are free, and it keeps its hexagonal or cubic shape. The cations are in one fixed quasi-random arrangement. The 4f shell of Dy is held in the core. Coordinations are Hoppe's effective ones, with their weighted bond lengths. The layered structure is the wurtzite's own cell, relaxed with each column's mean buckling held at zero, so it needn't be a minimum. Rock salt and zinc blende have a quasi-random arrangement of their own. Two cells' levels are lined up by the mean electrostatic potential at their N atoms. There is no vibrational, surface or interface energy.", "known_errors": ["The checks against measurements give mean differences, for r²SCAN+rVV10 unless another method is named. Our marks were set beforehand. A value's is in brackets, and changes between compositions or stresses have to be within 50% of their size, with 80% going the right way.", "The lattice constant a, against AlScN and GaScN films: 0.8% off on 13 values (mark 1%); the changes are 31% off; 9 of 9 go the right way. This met our marks.", "The ratio c/a, against AlScN, AlBN, GaScN and ZnMgO films: 0.9% off on 20 values (mark 1.5%); the changes are 33% off; 12 of 12 go the right way. This met our marks.", "The HSE06 gap, against AlScN, AlBN, AlYN and ZnMgO films: 12% off on 13 values (mark 10%); the changes are 39% off; 7 of 8 go the right way. This missed our marks.", "The dopant's share past which rock salt is lower than wurtzite, against where it first appears in films: 33% off on 4 values (mark 25%). This missed our marks. It's 49% against 35 to 40% in AlScN, 37% against 58% in ZnMgO, and 19% against 30% in AlCrN.", "Other dopants weren't checked, nor the effects of vacancies or strain.", "VASP's r²SCAN+rVV10 differs by 1% on 7 energies (of 339 meV per formula unit on average).", "In undoped crystals, on 33 energies (of 350 meV per formula unit on average), the differences from the RPA are 3% for r²SCAN+rVV10, 5% for r²SCAN, 9% for PBEsol, 6% for LDA and 4% for HSE06.", "A doped cell's stress-free phases are searched twice, the second time harder. So a lower form may remain.", "Another quasi-random arrangement of the dopants changed 36 energies between phases by 5% on average, and 27 meV per formula unit at most."], "energy_over_the_wurtzite_phase_meV_per_formula_unit": {"layered hexagonal (held flat)": {"r²SCAN+rVV10": 456.7, "r²SCAN": 462.7, "PBEsol": 433.0, "LDA": 450.0, "HSE06": 457.8, "methods_agree_on_the_sign": "yes"}, "rock salt": {"r²SCAN+rVV10": 825.3, "r²SCAN": 880.7, "PBEsol": 788.6, "LDA": 806.4, "HSE06": 890.8, "methods_agree_on_the_sign": "yes"}, "zinc blende": {"r²SCAN+rVV10": 19.8, "r²SCAN": 20.0, "PBEsol": 17.2, "LDA": 16.5, "HSE06": 25.0, "methods_agree_on_the_sign": "yes"}}, "lowest_of_these": {"r²SCAN+rVV10": "wurtzite", "r²SCAN": "wurtzite", "PBEsol": "wurtzite", "LDA": "wurtzite", "HSE06": "wurtzite"}, "changes": {"from": "GaN, stress-free", "the layered hexagonal (held flat) phase's energy over the wurtzite phase's, in meV per formula unit": {"r²SCAN+rVV10": -33.5, "r²SCAN": -32.7, "PBEsol": -35.1, "LDA": -37.0, "HSE06": -31.9, "methods_agree_on_the_sign": "yes"}, "the rock salt phase's energy over the wurtzite phase's, in meV per formula unit": {"r²SCAN+rVV10": -66.0, "r²SCAN": -66.4, "PBEsol": -71.9, "LDA": -74.2, "HSE06": -64.3, "methods_agree_on_the_sign": "yes"}, "the zinc blende phase's energy over the wurtzite phase's, in meV per formula unit": {"r²SCAN+rVV10": 6.1, "r²SCAN": 6.0, "PBEsol": 5.6, "LDA": 5.7, "HSE06": 6.1, "methods_agree_on_the_sign": "yes"}, "the wurtzite phase's gap, in eV": {"r²SCAN+rVV10": 0.01, "r²SCAN": 0.02, "PBEsol": 0.02, "LDA": 0.01, "HSE06": 0.0, "methods_agree_on_the_sign": "too close to tell"}, "the wurtzite phase's last filled and first empty levels, in eV": {"HSE06": [-0.14, -0.14]}}, "phases": {"wurtzite": {"search": "PET-MAD relaxed 51 starts, of which 51 kept this phase, and r²SCAN+rVV10 refined 2.", "r²SCAN+rVV10": {"a_A": 3.202, "c_A": 5.2, "c_over_a": 1.624, "mean_u": 0.3775, "least_and_most_buckling_of_a_column_A": [0.5, 0.67], "volume_per_cation_site_A3": 23.09, "by_element": {"Ga": {"coordination": 4.0, "bond_A": 1.948, "bader_charge_e": 1.66}, "Dy": {"coordination": 4.0, "bond_A": 2.195, "bader_charge_e": 1.91}, "N": {"coordination": 3.9, "bond_A": 1.952, "bader_charge_e": -1.67}}}, "r²SCAN": {"a_A": 3.209, "c_A": 5.211}, "PBEsol": {"a_A": 3.207, "c_A": 5.21}, "LDA": {"a_A": 3.177, "c_A": 5.164}, "gap_eV": {"r²SCAN+rVV10": 2.38, "r²SCAN": 2.38, "PBEsol": 1.91, "LDA": 2.14, "HSE06": 3.26}}, "layered hexagonal (held flat)": {"r²SCAN+rVV10": {"a_A": 3.332, "c_A": 4.708, "c_over_a": 1.413, "mean_u": 0.5, "least_and_most_buckling_of_a_column_A": [0.0, 0.0], "volume_per_cation_site_A3": 22.64, "by_element": {"Ga": {"coordination": 3.5, "bond_A": 1.944, "bader_charge_e": 1.7}, "Dy": {"coordination": 4.5, "bond_A": 2.216, "bader_charge_e": 1.91}, "N": {"coordination": 3.5, "bond_A": 1.948, "bader_charge_e": -1.71}}}, "r²SCAN": {"a_A": 3.333, "c_A": 4.754}, "PBEsol": {"a_A": 3.339, "c_A": 4.717}, "LDA": {"a_A": 3.31, "c_A": 4.668}, "gap_eV": {"r²SCAN+rVV10": 1.81, "r²SCAN": 1.78, "PBEsol": 1.34, "LDA": 1.6, "HSE06": 2.63}, "last_filled_and_first_empty_levels'_shifts_from_the_wurtzite_phase_eV": {"HSE06": [0.59, -0.04]}}, "rock salt": {"search": "PET-MAD relaxed 51 starts, of which 51 kept this phase, and r²SCAN+rVV10 refined 2.", "r²SCAN+rVV10": {"a_A": 4.248, "volume_per_cation_site_A3": 19.16, "by_element": {"Ga": {"coordination": 5.9, "bond_A": 2.113, "bader_charge_e": 1.74}, "Dy": {"coordination": 6.0, "bond_A": 2.282, "bader_charge_e": 1.95}, "N": {"coordination": 5.9, "bond_A": 2.117, "bader_charge_e": -1.75}}}, "r²SCAN": {"a_A": 4.257}, "PBEsol": {"a_A": 4.257}, "LDA": {"a_A": 4.219}, "gap_eV": {"r²SCAN+rVV10": 1.02, "r²SCAN": 0.99, "PBEsol": 0.43, "LDA": 0.46, "HSE06": 1.76}, "last_filled_and_first_empty_levels'_shifts_from_the_wurtzite_phase_eV": {"HSE06": [0.28, -1.22]}}, "zinc blende": {"search": "PET-MAD relaxed 51 starts, of which 51 kept this phase, and r²SCAN+rVV10 refined 2.", "r²SCAN+rVV10": {"a_A": 4.521, "volume_per_cation_site_A3": 23.1, "by_element": {"Ga": {"coordination": 4.0, "bond_A": 1.948, "bader_charge_e": 1.65}, "Dy": {"coordination": 4.0, "bond_A": 2.191, "bader_charge_e": 1.89}, "N": {"coordination": 3.9, "bond_A": 1.952, "bader_charge_e": -1.66}}}, "r²SCAN": {"a_A": 4.531}, "PBEsol": {"a_A": 4.529}, "LDA": {"a_A": 4.487}, "gap_eV": {"r²SCAN+rVV10": 2.21, "r²SCAN": 2.21, "PBEsol": 1.75, "LDA": 1.98, "HSE06": 3.08}, "last_filled_and_first_empty_levels'_shifts_from_the_wurtzite_phase_eV": {"HSE06": [0.01, -0.18]}}}, "r²SCAN+rVV10_structure_of_the_wurtzite_phase": {"cell_A": [[9.607, 0.0, 0.0], [0.0, 11.093, 0.0], [0.0, 0.0, 10.4]], "fractional_positions": {"Ga": "0.9997 0.0015 0.9999; 0.1651 0.2519 0.9996; 0.0025 0.1675 0.2505; 0.1657 0.4190 0.2500; 0.9973 0.9990 0.5000; 0.1650 0.2569 0.5000; 0.0006 0.1667 0.7492; 0.1665 0.4176 0.7499; 0.9995 0.4999 0.0000; 0.1663 0.7479 0.0003; 0.0024 0.6672 0.2500; 0.1615 0.9135 0.2455; 0.9971 0.4994 0.5000; 0.1621 0.7455 0.4995; 0.0007 0.6657 0.7503; 0.1653 0.9154 0.7554; 0.3325 0.0009 0.0022; 0.5007 0.2501 0.0000; 0.3306 0.1730 0.2464; 0.4992 0.4117 0.2496; 0.5017 0.2557 0.4996; 0.3327 0.1684 0.7549; 0.4985 0.4160 0.7504; 0.3332 0.4999 0.0002; 0.4952 0.7510 0.9955; 0.3294 0.6676 0.2501; 0.5003 0.9184 0.2447; 0.3336 0.5006 0.4991; 0.5032 0.7460 0.5059; 0.3319 0.6658 0.7493; 0.5010 0.9175 0.7555; 0.6682 0.0011 0.9999; 0.8341 0.2487 0.0000; 0.6666 0.1660 0.2496; 0.8347 0.4103 0.2493; 0.6705 0.9983 0.4990; 0.8336 0.2479 0.4998; 0.6665 0.1667 0.7493; 0.8349 0.4146 0.7508; 0.6672 0.4946 0.9962; 0.8381 0.7530 0.9963; 0.8381 0.9216 0.2498; 0.6696 0.4971 0.5067; 0.8352 0.7511 0.5057; 0.6675 0.6660 0.7522; 0.8337 0.9184 0.7500", "Dy": "0.3340 0.0008 0.4942; 0.6665 0.6668 0.2475", "N": "0.0018 0.0044 0.1867; 0.1642 0.2542 0.1867; 0.0019 0.1664 0.4392; 0.1644 0.4216 0.4380; 0.0013 0.0000 0.6886; 0.1669 0.2509 0.6888; 0.0006 0.1670 0.9371; 0.1663 0.4177 0.9381; 0.9979 0.5003 0.1885; 0.1659 0.7474 0.1871; 0.9960 0.6637 0.4387; 0.1474 0.9053 0.4305; 0.9994 0.4995 0.6882; 0.1662 0.7500 0.6881; 0.0009 0.6653 0.9370; 0.1656 0.9153 0.9432; 0.3299 0.0034 0.1945; 0.5001 0.2472 0.1870; 0.3328 0.1894 0.4311; 0.5028 0.4209 0.4385; 0.3326 0.0003 0.7065; 0.4994 0.2496 0.6884; 0.3324 0.1682 0.9425; 0.4978 0.4157 0.9373; 0.3344 0.5000 0.1892; 0.4794 0.7588 0.1787; 0.3338 0.6675 0.4395; 0.5206 0.9038 0.4297; 0.3333 0.4997 0.6873; 0.4994 0.7507 0.6940; 0.3312 0.6651 0.9360; 0.5008 0.9187 0.9419; 0.6686 0.0004 0.1873; 0.8353 0.2455 0.1884; 0.6653 0.1660 0.4386; 0.8331 0.4136 0.4386; 0.6661 0.0000 0.6879; 0.8336 0.2487 0.6878; 0.6668 0.1672 0.9376; 0.8356 0.4145 0.9376; 0.6673 0.4792 0.1808; 0.8527 0.7617 0.1810; 0.6705 0.6630 0.4598; 0.8341 0.9164 0.4387; 0.6673 0.4977 0.6943; 0.8347 0.7511 0.6935; 0.6672 0.6662 0.9439; 0.8338 0.9192 0.9367"}}, "run_times": ["one phase's search with PET-MAD, and its r²SCAN+rVV10 relaxations in our DFT code, 6 runs (96 atoms): 72 to 165 s each on 8 vCPUs (AMD EPYC, AMD EPYC 9755).", "one route's r²SCAN+rVV10 relaxations and elastic bands in our DFT code, with starts and steps from PET-MAD (96 atoms): 687 s on 8 vCPUs (AMD EPYC 9755).", "r²SCAN+rVV10 single points in our DFT code, with a search for lower electronic states and Bader charges (96 atoms): 999 s on 8 vCPUs (AMD EPYC 9755).", "the phases, bands and saddle relaxed again in r²SCAN, in our DFT code, with steps from PET-MAD (96 atoms): 751 s on 8 vCPUs (AMD EPYC 9755).", "r²SCAN single points in our DFT code, with a search for lower electronic states (96 atoms): 528 s on 8 vCPUs (Intel Xeon 6975P-C).", "the phases, bands and saddle relaxed again in PBEsol, in our DFT code, with steps from PET-MAD (96 atoms): 442 s on 8 vCPUs (AMD EPYC 9755).", "PBEsol single points in our DFT code, with a search for lower electronic states (96 atoms): 455 s on 8 vCPUs (AMD EPYC 9755).", "the phases, bands and saddle relaxed again in LDA, in our DFT code, with steps from PET-MAD (96 atoms): 540 s on 8 vCPUs (AMD EPYC 9755).", "LDA single points in our DFT code, with a search for lower electronic states (96 atoms): 394 s on 8 vCPUs (Intel Xeon 6975P-C).", "HSE06 single points in our DFT code, with a search for lower electronic states (96 atoms): 60 s on one H100."]}